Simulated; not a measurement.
{"material": "amorphous SiO₂/largely crystalline HfO₂ with an oxide layer of 75% B and 25% Ba", "family": "dipole layers between amorphous silica and largely crystalline hafnia", "design": {"dopant": "B", "codopant": "Ba", "share": 25}, "added_cations_1e14_per_cm2": {"B": 5.44, "Ba": 1.81}, "method": "Learned potentials made this structure. NEP89 quenched the two films, and PET-MAD relaxed them, and then, with every mass set to 25 u, melted the middle of the stack at 5000 K, held it at 3200 K for 4.5 ps, cooled it to 1400 K in 9 ps and then to 100 K, and relaxed it. r²SCAN at 500 eV (PAW, Γ point, dipole correction) then relaxed it for up to 12 steps, towards 0.12 eV/Å. Atoms tagged 0 stayed where the potentials put them, and those tagged 2 moved as one body. The undoped stacks' and crystalline oxides' values were calculated beforehand in the DFT code, with the same PAW files. A threshold shift is the vacuum step of a blank, which is the same stack with a layer of HfO₂, less this stack's.", "check_against_measurements": "This method missed its check: for six elements, differences between mean shifts were 0.32 V off, where 0.25 was allowed and predicting no change gives 0.44. That supports a large change's direction, and not its size. The other quantities are unchecked. No measured shift was compared for B. No measured shift was compared for Ba.", "limits": "There is no silicon channel, gate metal or fixed charge, and the layer was put at the interface by hand. The potentials have no explicit long-range electrostatics. PET-MAD's energies favour large dipoles more than r²SCAN's do, so it probably exaggerates differences between layers. The slab's free faces can set its gap. The melt's height is fixed by an assumed volume for each oxide, which the added thickness mostly repeats.", "note": "This is one small glass. Its step scatters from glass to glass by 0.6 to 1.2 V, depending on the layer, so only the mean of many is a prediction. A state's shares are as the DFT code divides it among the atoms, and another division would give other shares.", "zero_of_the_shifts": "The blank only adds HfO₂ to HfO₂, which should shift nothing, yet its vacuum step lies 0.26 ± 0.05 V from that of the stack with no layer, for an unknown cause. So the zero of these shifts is unsure by about that much, and those from the blank were mostly more negative than the measured ones.", "threshold_shift_of_all_cells_V": {"mean": -0.662, "standard_error": 0.083, "cells": 128, "mean_from_the_stack_with_no_layer": -0.397}, "r2SCAN": {"vacuum_step_hafnia_less_silica_eV": -0.042, "slab_gap_eV": 3.916, "highest_filled_state_shares": {"O": 0.94, "Si": 0.01, "Hf": 0.0, "Ba": 0.02, "B": 0.04}, "lowest_empty_state_shares": {"O": 0.69, "Si": 0.26, "Hf": 0.01, "Ba": 0.03, "B": 0.01}, "threshold_shift_V": -0.505, "largest_force_left_eV_per_angstrom": 0.075, "dopants": {"B": {"effective_coordination_number": 2.98, "oxygen_bond_angstrom": 1.373, "share_of_its_oxygens_on_Si": 0.38, "share_of_its_oxygens_on_Hf": 0.44}, "Ba": {"effective_coordination_number": 4.6, "oxygen_bond_angstrom": 2.655, "share_of_its_oxygens_on_Si": 0.7, "share_of_its_oxygens_on_Hf": 0.5}}, "Si_O_Si_bridges": 43, "oxygens_on_one_Si": 10, "O_O_bonds": 0}, "structure_from_the_learned_potentials": {"cell_angstrom": [10.5, 10.5, 29.0], "elements": "O O Si Si O O O O O Si O O O Si Si Si O O Si O Si O O Si O Si O Si O O O O O O O Si Si O Si O Si Si Si O O O Si Si O Si O O O O Si O O Si O O O O O O Si O O O O O Si O Hf O O O O Hf Hf Hf O O O O O Hf O Hf O Hf O O O O Hf Hf O O Hf O O O Hf Hf Hf O O O O Hf O O Hf O O Hf Hf O O O O O O O O Hf O Hf O O O O Hf O O O Hf Hf O Hf O O Hf O O O Ba O B O B B O Ba O O O B O B B O O", "tags": "0101110001010011111010110011101101100000001000010100000110111011010100112212122211112121211122221212111212221122211211221221111211121221222112121111111111111111111", "positions_angstrom": [[4.548, 9.423, 6.329], [9.794, 3.457, 9.43], [1.286, 8.733, 8.938], [0.638, 2.606, 9.761], [0.762, 10.463, 14.961], [3.381, 1.35, 10.722], [8.358, 1.677, 8.499], [8.595, 7.397, 7.792], [8.01, 4.345, 7.604], [4.409, 5.485, 10.194], [7.079, 8.586, 5.839], [0.7, 1.552, 10.976], [4.397, 6.359, 8.716], [4.321, 5.8, 7.219], [5.669, 7.427, 12.239], [2.164, 10.214, 14.167], [8.94, 8.606, 10.192], [9.172, 4.428, 12.264], [9.44, 5.849, 11.517], [0.946, 1.65, 8.481], [9.351, 7.359, 9.213], [2.76, 8.645, 8.25], [5.916, 1.473, 9.772], [10.249, 3.891, 13.411], [8.089, 6.135, 5.613], [7.242, 4.876, 6.26], [6.69, 8.492, 11.562], [4.419, 2.222, 9.788], [4.239, 8.143, 12.621], [6.336, 0.711, 5.357], [5.51, 6.206, 11.154], [3.059, 5.631, 11.106], [6.229, 2.314, 7.396], [7.39, 7.112, 16.115], [1.259, 4.023, 12.759], [0.662, 1.818, 6.87], [0.393, 9.435, 6.263], [3.767, 2.085, 8.331], [6.037, 2.273, 5.799], [2.039, 2.406, 6.294], [8.977, 3.139, 8.068], [6.831, 1.205, 8.397], [1.973, 0.518, 11.089], [0.237, 0.528, 5.964], [6.647, 10.227, 7.776], [4.456, 2.57, 5.658], [3.451, 2.866, 6.913], [8.329, 8.552, 11.727], [1.895, 8.942, 5.821], [1.672, 4.854, 11.387], [9.952, 2.892, 6.785], [6.951, 3.549, 5.287], [3.434, 4.455, 7.196], [9.718, 8.455, 5.67], [8.378, 7.651, 6.205], [4.666, 3.842, 10.076], [1.668, 3.8, 10.139], [3.227, 8.516, 6.676], [8.743, 9.674, 12.752], [0.549, 6.017, 11.435], [2.045, 0.112, 12.618], [3.613, 6.975, 6.349], [0.513, 3.382, 16.223], [6.376, 6.97, 13.628], [6.135, 9.835, 6.278], [8.866, 6.014, 10.01], [0.512, 7.299, 9.114], [8.875, 7.108, 12.376], [0.296, 9.447, 7.876], [5.799, 5.492, 6.653], [6.056, 7.005, 15.237], [1.593, 9.675, 10.233], [1.574, 0.082, 22.183], [5.409, 8.836, 21.704], [8.989, 5.502, 17.974], [0.206, 0.086, 23.656], [1.309, 7.036, 20.072], [9.411, 1.831, 23.283], [1.573, 7.082, 22.182], [9.411, 8.83, 23.286], [9.952, 4.865, 14.736], [9.831, 2.407, 13.885], [4.028, 3.364, 19.818], [9.278, 7.166, 19.787], [5.454, 7.085, 23.662], [7.76, 7.148, 18.278], [8.266, 0.081, 23.712], [5.124, 5.375, 19.568], [2.686, 1.832, 21.899], [10.351, 5.48, 19.503], [2.61, 2.612, 18.077], [6.961, 1.851, 18.116], [0.206, 7.085, 23.657], [8.266, 3.582, 23.71], [4.158, 8.83, 23.287], [6.822, 7.082, 22.188], [5.082, 8.298, 15.472], [0.159, 5.338, 21.699], [10.054, 1.378, 15.723], [7.934, 1.832, 21.9], [4.144, 8.417, 17.671], [9.139, 8.726, 17.797], [7.821, 3.784, 18.241], [1.574, 3.582, 22.182], [5.181, 8.986, 19.559], [8.265, 7.081, 23.713], [5.454, 0.084, 23.661], [7.935, 5.333, 21.899], [5.596, 1.137, 14.564], [5.475, 1.7, 19.619], [7.936, 8.831, 21.9], [5.454, 3.584, 23.662], [4.158, 5.331, 23.288], [6.569, 3.651, 20.015], [9.446, 3.514, 19.484], [4.159, 1.831, 23.289], [8.04, 0.004, 17.98], [6.545, 7.054, 19.974], [0.159, 8.836, 21.7], [5.408, 5.337, 21.705], [4.033, 7.196, 19.878], [0.206, 3.583, 23.655], [3.013, 3.583, 23.71], [6.658, 8.991, 18.134], [1.141, 5.64, 17.881], [0.058, 1.633, 19.592], [3.644, 5.362, 18.056], [6.823, 0.081, 22.189], [6.632, 0.084, 20.108], [1.574, 3.401, 20.011], [9.214, 0.082, 19.673], [3.014, 0.082, 23.711], [2.587, 7.169, 18.459], [0.159, 1.837, 21.697], [2.687, 8.832, 21.896], [1.255, 0.099, 20.061], [9.41, 5.332, 23.284], [6.822, 3.582, 22.188], [5.407, 1.837, 21.704], [2.262, 4.223, 16.981], [1.3, 8.591, 17.996], [3.013, 7.082, 23.709], [0.015, 8.875, 19.469], [2.686, 5.332, 21.898], [8.685, 3.418, 16.302], [2.433, 8.584, 14.18], [9.6, 8.226, 15.074], [3.132, 4.475, 15.263], [4.646, 0.568, 15.254], [4.213, 0.216, 19.408], [9.822, 4.006, 15.842], [2.769, 3.103, 19.35], [8.471, 0.253, 15.912], [7.388, 1.297, 13.06], [3.3, 0.583, 14.855], [3.359, 6.437, 14.023], [6.478, 5.329, 18.08], [3.38, 7.747, 13.63], [10.091, 1.265, 17.688], [3.897, 5.527, 14.905], [4.682, 9.048, 16.572], [4.815, 10.395, 16.484], [5.137, 5.674, 15.461]]}, "structure_after_r2SCAN": {"cell_angstrom": [10.5, 10.5, 29.0], "elements": "O O Si Si O O O O O Si O O O Si Si Si O O Si O Si O O Si O Si O Si O O O O O O O Si Si O Si O Si Si Si O O O Si Si O Si O O O O Si O O Si O O O O O O Si O O O O O Si O Hf O O O O Hf Hf Hf O O O O O Hf O Hf O Hf O O O O Hf Hf O O Hf O O O Hf Hf Hf O O O O Hf O O Hf O O Hf Hf O O O O O O O O Hf O Hf O O O O Hf O O O Hf Hf O Hf O O Hf O O O Ba O B O B B O Ba O O O B O B B O O", "tags": "0101110001010011111010110011101101100000001000010100000110111011010100112212122211112121211122221212111212221122211211221221111211121221222112121111111111111111111", "positions_angstrom": [[4.548, 9.423, 6.329], [9.814, 3.443, 9.427], [1.286, 8.733, 8.938], [0.676, 2.613, 9.756], [1.127, 10.369, 14.925], [3.419, 1.356, 10.71], [8.358, 1.677, 8.499], [8.595, 7.397, 7.792], [8.01, 4.345, 7.604], [4.518, 5.462, 10.157], [7.079, 8.586, 5.839], [0.775, 1.57, 10.982], [4.397, 6.359, 8.716], [4.321, 5.8, 7.219], [5.92, 7.292, 12.169], [2.486, 10.127, 14.092], [9.02, 8.632, 10.158], [9.352, 4.428, 12.273], [9.597, 5.844, 11.513], [0.946, 1.65, 8.481], [9.362, 7.353, 9.213], [2.76, 8.645, 8.25], [5.925, 1.447, 9.758], [10.448, 3.791, 13.353], [8.089, 6.135, 5.613], [7.242, 4.876, 6.26], [6.887, 8.444, 11.582], [4.448, 2.215, 9.774], [4.504, 7.977, 12.607], [6.336, 0.711, 5.357], [5.699, 6.15, 11.02], [3.208, 5.583, 11.113], [6.229, 2.314, 7.396], [7.891, 6.76, 15.888], [1.442, 3.969, 12.68], [0.662, 1.818, 6.87], [0.393, 9.435, 6.263], [3.767, 2.085, 8.331], [6.037, 2.273, 5.799], [2.039, 2.406, 6.294], [8.977, 3.139, 8.068], [6.831, 1.205, 8.397], [2.027, 0.51, 11.075], [0.237, 0.528, 5.964], [6.647, 10.227, 7.776], [4.456, 2.57, 5.658], [3.451, 2.866, 6.913], [8.52, 8.57, 11.73], [1.895, 8.942, 5.821], [1.81, 4.817, 11.33], [9.952, 2.892, 6.785], [6.951, 3.549, 5.287], [3.434, 4.455, 7.196], [9.718, 8.455, 5.67], [8.378, 7.651, 6.205], [4.753, 3.822, 10.023], [1.74, 3.802, 10.049], [3.227, 8.516, 6.676], [8.957, 9.713, 12.708], [0.702, 5.985, 11.36], [2.194, -0.008, 12.556], [3.613, 6.975, 6.349], [0.928, 3.161, 16.102], [6.685, 6.665, 13.444], [6.135, 9.835, 6.278], [8.922, 6.013, 10.039], [0.512, 7.299, 9.114], [9.134, 7.147, 12.362], [0.296, 9.447, 7.876], [5.799, 5.492, 6.653], [6.517, 6.76, 15.074], [1.599, 9.693, 10.205], [2.188, -0.34, 21.95], [6.023, 8.414, 21.47], [9.567, 5.075, 17.706], [0.82, -0.337, 23.422], [1.895, 6.628, 19.846], [10.025, 1.409, 23.05], [2.188, 6.66, 21.948], [10.025, 8.408, 23.052], [10.262, 4.7, 14.728], [10.074, 2.276, 13.73], [4.602, 2.938, 19.572], [9.851, 6.745, 19.534], [6.068, 6.662, 23.428], [8.32, 6.742, 18.042], [8.88, -0.341, 23.478], [5.68, 4.952, 19.351], [3.3, 1.41, 21.666], [10.928, 5.073, 19.275], [3.169, 2.194, 17.823], [7.472, 1.466, 17.928], [0.821, 6.662, 23.423], [8.88, 3.16, 23.477], [4.772, 8.408, 23.054], [7.437, 6.66, 21.955], [5.669, 8.145, 15.291], [0.773, 4.915, 21.465], [10.286, 1.198, 15.593], [8.548, 1.41, 21.666], [4.67, 8.012, 17.458], [9.67, 8.374, 17.617], [8.367, 3.369, 18.106], [2.188, 3.16, 21.949], [5.749, 8.54, 19.347], [8.879, 6.659, 23.479], [6.068, -0.339, 23.427], [8.549, 4.911, 21.665], [5.931, 1.215, 14.857], [6.008, 1.282, 19.402], [8.551, 8.409, 21.666], [6.069, 3.161, 23.429], [4.772, 4.909, 23.055], [7.136, 3.236, 19.815], [10.019, 3.138, 19.314], [4.773, 1.408, 23.055], [8.547, -0.375, 17.914], [7.129, 6.65, 19.744], [0.774, 8.414, 21.466], [6.022, 4.914, 21.471], [4.609, 6.761, 19.656], [0.82, 3.161, 23.421], [3.628, 3.16, 23.477], [7.179, 8.572, 17.892], [1.708, 5.259, 17.662], [0.661, 1.226, 19.386], [4.176, 4.912, 17.856], [7.437, -0.341, 21.955], [7.245, -0.328, 19.837], [2.167, 2.99, 19.773], [9.826, -0.326, 19.528], [3.628, -0.341, 23.477], [3.15, 6.75, 18.234], [0.773, 1.414, 21.464], [3.301, 8.41, 21.662], [1.858, -0.31, 19.804], [10.024, 4.909, 23.051], [7.436, 3.16, 21.955], [6.022, 1.415, 21.471], [2.781, 3.822, 16.752], [1.842, 8.155, 17.752], [3.627, 6.659, 23.476], [0.598, 8.468, 19.248], [3.3, 4.91, 21.664], [9.107, 3.048, 16.132], [2.753, 8.502, 14.154], [10.1, 8.077, 14.992], [3.598, 4.2, 15.03], [4.934, 0.471, 15.262], [4.783, -0.23, 19.262], [10.227, 3.794, 15.798], [3.344, 2.688, 19.094], [8.83, -0.063, 15.781], [7.574, 1.276, 13.177], [3.689, 0.522, 14.608], [3.634, 6.347, 14.126], [7.04, 4.918, 17.879], [3.676, 7.622, 13.644], [10.462, 0.973, 17.533], [4.286, 5.343, 14.813], [5.104, 8.766, 16.39], [4.959, 10.106, 16.365], [5.527, 5.497, 15.359]]}, "run_times": ["melt and quench of 2 cells with the learned potential PET-MAD, 64 runs (163 atoms): 2,264 to 5,945 s each on 4 vCPUs (AMD EPYC, Intel Xeon).", "r²SCAN relaxation, 128 runs (163 atoms): 100 to 1,123 s each on 16 vCPUs (AMD EPYC, Intel Xeon).", "HSE06 single point, 4 runs (163 atoms): 363 to 443 s each on 16 vCPUs (AMD EPYC)."]}